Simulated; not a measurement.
{"material": "amorphous Zr₀.₆Hf₀.₄O₂ on GaP", "family": "amorphous insulators on silicon, germanium and other cubic channels", "design": {"channel": "GaP", "host": "Zr", "guest": "Hf", "share": 0.4, "nitrogen": 0}, "what": "one periodic stack of amorphous Zr₀.₆Hf₀.₄O₂ and GaP(001), with two interfaces", "formula": "Ga48Hf16Zr24O92P40", "method": "A stack is periodic, with two abrupt interfaces on GaP(001), and has no native oxide, interlayer, hydrogen or fixed charge. Both of the channel's faces end in Ga. The insulator has just enough extra anions to take the electrons of the faces' cut bonds. The insulator was melted and quenched between the faces by the learned potential PET-MAD, with every mass set to 25 u, under restraints that keep the channel whole, its back bonds free of anions, the anions apart and the film unpolarised. Then r²SCAN relaxed it for up to about eight steps at one k-point, with the channel's inner planes held, and lined up the two sides by the potentials at their atoms. The insulator's edges are medians over 6 cells of the glass alone, which PET-MAD quenched and r²SCAN relaxed. They are from PBE0 with 1/ε∞ of exact exchange, in one snapshot of PET-MAD's zero-point and 300 K vibrations. The channel's edges are HSE06's at r²SCAN's lattice, with the valence edge raised as spin–orbit coupling raises r²SCAN's. The code is our DFT code, but for the channel's lattice and spin–orbit shift and the glass's ε∞, which are VASP's.", "check_against_measurements": {"summary": "This method failed its check, against internal photoemission from one group on 12 channels and photoemission from seven groups on silicon. Between channels, a change in the insulator's conduction edge over the channel's valence edge was 0.68 eV off (root mean square), where 0.5 was allowed and predicting no change gives 0.70. A change of insulator was 0.69 eV off for electrons, against 0.64, and 0.87 for holes, against 0.92. Without silica, both were about twice as far off as predicting no change. Against internal photoemission, the conduction edges of insulators other than silica lay 0.5 eV too low on silicon, on average, and 0.5 eV too high on germanium. Barriers for holes were 0.7 eV too high on average, and Al₂O₃'s and HfO₂'s on silicon 0.9 to 2.3 eV too high. Nine of the alloy channels weren't compared, SiGe among them. The channel's gap, which the barrier for electrons subtracts, is unchecked, as are the density, the permittivity and the bonds.", "properties": {}}, "caveats": ["The potential feels no long-range field, and it sets where the ions near the interface end up, and so the interface's dipole. Melting eight pairs again in r²SCAN moved their mean barriers by up to 0.7 eV, and the standard errors leave that out.", "A stack has a gap if r²SCAN gives it over 0.3 eV at its one k-point. The others are averaged in, and the mean is unsound if they are the majority.", "By our own rule, a cell is partly crystallised if its cations' strongest Bragg peak is over half a perfect crystal's. Glassy ones have 0.15 to 0.4 of it, and some lie between.", "The hybrid's gaps of these glasses can miss those of real films by about 2 eV either way. Silica's is 9.9 eV against a measured 8.9 (Afanas'ev and Stesmans, 2000)."], "this_stack": {"electron_barrier_ev": 1.027, "hole_barrier_ev": 2.369, "r2scan_gap_at_one_k_point_ev": 2.205}, "mean_of_all_stacks": {"electron_barrier_ev": 1.153, "hole_barrier_ev": 2.243, "percent_with_a_gap": 100.0}, "partly_crystallised": false, "strongest_bragg_peak_of_the_cations": 0.344, "mean_atom_of_the_channel_faces": {"bonds_to_insulator_anions": 2.0, "bonds_to_insulator_cations": 0.062, "bonds_along_the_face": 0.0, "share_with_under_four_bonds": 0.062}, "largest_force_left_ev_angstrom": 0.052, "quench_ps": 14.1, "structure_from_learned_potential": {"lattice_angstrom": [[10.9, 0.0, 0.0], [0.0, 10.9, 0.0], [0.0, 0.0, 29.833]], "sites_fractional": [["Ga", 0.0522, 0.0049, 0.4644], ["Ga", 0.2524, 0.2561, 0.4371], ["Ga", 0.9884, 0.4707, 0.4498], ["Ga", 0.2596, 0.7664, 0.4552], ["Ga", 0.471, 0.9927, 0.4616], ["Ga", 0.7616, 0.2697, 0.466], ["Ga", 0.5257, 0.5295, 0.4547], ["Ga", 0.7344, 0.7384, 0.4654], ["P", 0.1183, 0.3777, 0.3994], ["P", 0.3867, 0.1233, 0.4065], ["P", 0.1286, 0.8757, 0.4089], ["P", 0.3786, 0.6315, 0.4109], ["P", 0.6292, 0.3757, 0.414], ["P", 0.8792, 0.119, 0.4221], ["P", 0.6182, 0.8755, 0.4176], ["P", 0.8778, 0.6327, 0.4158], ["Ga", 0.988, 0.2373, 0.3653], ["Ga", 0.2525, 0.0012, 0.3635], ["Ga", 0.9978, 0.7497, 0.366], ["Ga", 0.2558, 0.5081, 0.3633], ["Ga", 0.5094, 0.2565, 0.3646], ["Ga", 0.7504, 0.0008, 0.3714], ["Ga", 0.5031, 0.7567, 0.3657], ["Ga", 0.7534, 0.5039, 0.3676], ["P", 0.125, 0.125, 0.3197], ["P", 0.375, 0.375, 0.3197], ["P", 0.125, 0.625, 0.3197], ["P", 0.375, 0.875, 0.3197], ["P", 0.625, 0.125, 0.3197], ["P", 0.875, 0.375, 0.3197], ["P", 0.625, 0.625, 0.3197], ["P", 0.875, 0.875, 0.3197], ["Ga", 0.0, 0.0, 0.274], ["Ga", 0.25, 0.25, 0.274], ["Ga", 0.0, 0.5, 0.274], ["Ga", 0.25, 0.75, 0.274], ["Ga", 0.5, 0.0, 0.274], ["Ga", 0.75, 0.25, 0.274], ["Ga", 0.5, 0.5, 0.274], ["Ga", 0.75, 0.75, 0.274], ["P", 0.125, 0.375, 0.2284], ["P", 0.375, 0.125, 0.2284], ["P", 0.125, 0.875, 0.2284], ["P", 0.375, 0.625, 0.2284], ["P", 0.625, 0.375, 0.2284], ["P", 0.875, 0.125, 0.2284], ["P", 0.625, 0.875, 0.2284], ["P", 0.875, 0.625, 0.2284], ["Ga", 0.0, 0.25, 0.1827], ["Ga", 0.25, 0.0, 0.1827], ["Ga", 0.0, 0.75, 0.1827], ["Ga", 0.25, 0.5, 0.1827], ["Ga", 0.5, 0.25, 0.1827], ["Ga", 0.75, 0.0, 0.1827], ["Ga", 0.5, 0.75, 0.1827], ["Ga", 0.75, 0.5, 0.1827], ["P", 0.125, 0.125, 0.137], ["P", 0.375, 0.375, 0.137], ["P", 0.125, 0.625, 0.137], ["P", 0.375, 0.875, 0.137], ["P", 0.625, 0.125, 0.137], ["P", 0.875, 0.375, 0.137], ["P", 0.625, 0.625, 0.137], ["P", 0.875, 0.875, 0.137], ["Ga", 0.9958, 0.0031, 0.0913], ["Ga", 0.2504, 0.2547, 0.0905], ["Ga", 0.9946, 0.5075, 0.0874], ["Ga", 0.2534, 0.7454, 0.0921], ["Ga", 0.5055, 0.9959, 0.0913], ["Ga", 0.7467, 0.256, 0.0884], ["Ga", 0.5075, 0.4905, 0.0913], ["Ga", 0.7552, 0.7467, 0.0882], ["P", 0.1194, 0.3801, 0.0418], ["P", 0.3976, 0.1388, 0.0478], ["P", 0.1219, 0.8712, 0.0473], ["P", 0.3833, 0.619, 0.0491], ["P", 0.6198, 0.37, 0.0388], ["P", 0.8739, 0.1299, 0.0418], ["P", 0.6246, 0.8662, 0.0438], ["P", 0.8802, 0.635, 0.0346], ["Ga", 0.0174, 0.2323, 0.9952], ["Ga", 0.2429, 0.0246, 0.0212], ["Ga", 0.9997, 0.7918, 0.987], ["Ga", 0.269, 0.4914, 0.0013], ["Ga", 0.5217, 0.2226, 0.9787], ["Ga", 0.7445, 0.9989, 0.0004], ["Ga", 0.5044, 0.7284, 0.9968], ["Ga", 0.734, 0.509, 0.9931], ["O", 0.5544, 0.9349, 0.7988], ["Zr", 0.5855, 0.5219, 0.5588], ["Zr", 0.0438, 0.5683, 0.6576], ["O", 0.7504, 0.4294, 0.5635], ["Zr", 0.264, 0.5254, 0.5297], ["Hf", 0.7205, 0.3272, 0.8967], ["O", 0.2242, 0.5239, 0.6592], ["O", 0.9952, 0.2811, 0.5611], ["O", 0.379, 0.5748, 0.5894], ["Hf", 0.4393, 0.2511, 0.8255], ["Zr", 0.4087, 0.472, 0.9076], ["O", 0.9214, 0.7111, 0.6776], ["O", 0.6507, 0.6819, 0.8253], ["O", 0.1112, 0.5766, 0.5761], ["O", 0.0923, 0.2851, 0.8232], ["O", 0.8312, 0.7278, 0.8962], ["O", 0.7958, 0.5057, 0.7802], ["O", 0.4676, 0.8109, 0.6369], ["O", 0.8768, 0.3334, 0.8498], ["Zr", 0.2714, 0.7312, 0.9091], ["Hf", 0.6105, 0.7777, 0.7678], ["O", 0.6642, 0.4956, 0.8756], ["Zr", 0.9843, 0.8776, 0.6584], ["Hf", 0.2929, 0.9766, 0.5457], ["O", 0.5055, 0.6159, 0.7666], ["O", 0.7924, 0.1355, 0.8842], ["O", 0.9279, 0.8811, 0.5941], ["O", 0.1175, 0.0227, 0.6417], ["O", 0.1449, 0.1493, 0.4721], ["O", 0.7125, 0.8404, 0.6467], ["Zr", 0.9133, 0.9381, 0.7883], ["O", 0.4389, 0.597, 0.6768], ["O", 0.9867, 0.516, 0.7188], ["O", 0.4862, 0.35, 0.576], ["Hf", 0.6656, 0.0832, 0.8246], ["O", 0.8977, 0.1989, 0.6464], ["Zr", 0.4025, 0.4921, 0.7328], ["O", 0.2342, 0.7557, 0.7043], ["O", 0.0097, 0.771, 0.7662], ["O", 0.622, 0.6264, 0.9653], ["Zr", 0.0745, 0.7594, 0.5588], ["O", 0.7633, 0.8511, 0.5088], ["O", 0.2536, 0.0804, 0.7206], ["O", 0.4051, 0.0519, 0.6039], ["Hf", 0.6157, 0.4975, 0.808], ["O", 0.1059, 0.7476, 0.6311], ["O", 0.5149, 0.1037, 0.865], ["Hf", 0.8678, 0.6517, 0.7405], ["O", 0.7928, 0.4027, 0.9501], ["O", 0.4586, 0.0867, 0.6878], ["O", 0.0826, 0.4541, 0.504], ["O", 0.1899, 0.684, 0.5031], ["O", 0.2011, 0.2612, 0.6459], ["O", 0.5315, 0.1538, 0.77], ["O", 0.6717, 0.2112, 0.5135], ["Zr", 0.2023, 0.9613, 0.8409], ["Zr", 0.3061, 0.7145, 0.6434], ["O", 0.1154, 0.7697, 0.9426], ["O", 0.2387, 0.3737, 0.5715], ["Zr", 0.4214, 0.9979, 0.7539], ["O", 0.6357, 0.2248, 0.6253], ["O", 0.3102, 0.3084, 0.8747], ["O", 0.0823, 0.0331, 0.7886], ["Hf", 0.2386, 0.2133, 0.9302], ["O", 0.1533, 0.1238, 0.9842], ["Hf", 0.0543, 0.1884, 0.6152], ["O", 0.459, 0.6525, 0.8917], ["O", 0.5485, 0.3898, 0.7527], ["O", 0.6949, 0.651, 0.7133], ["Hf", 0.1516, 0.2703, 0.5242], ["O", 0.3482, 0.888, 0.4846], ["O", 0.6452, 0.9962, 0.5852], ["O", 0.3026, 0.3275, 0.774], ["O", 0.1614, 0.1081, 0.8827], ["Hf", 0.1905, 0.7343, 0.7716], ["O", 0.9843, 0.9728, 0.8596], ["Zr", 0.836, 0.9017, 0.8979], ["O", 0.3202, 0.5945, 0.9554], ["Hf", 0.3502, 0.4136, 0.6235], ["Hf", 0.9433, 0.393, 0.7898], ["O", 0.6442, 0.6896, 0.582], ["Zr", 0.2169, 0.4469, 0.8255], ["Zr", 0.1667, 0.1855, 0.7665], ["O", 0.2968, 0.8809, 0.7812], ["O", 0.0305, 0.2573, 0.9319], ["Zr", 0.29, 0.1028, 0.6553], ["O", 0.2443, 0.5482, 0.8788], ["O", 0.2886, 0.3504, 0.487], ["O", 0.0548, 0.5205, 0.8076], ["O", 0.2653, 0.5657, 0.7718], ["O", 0.631, 0.2878, 0.8315], ["O", 0.2648, 0.8271, 0.5801], ["O", 0.4242, 0.3377, 0.6802], ["Zr", 0.6478, 0.681, 0.8947], ["O", 0.8752, 0.9129, 0.9672], ["O", 0.7705, 0.9315, 0.8333], ["Zr", 0.7569, 0.3601, 0.6326], ["O", 0.4449, 0.5253, 0.5095], ["O", 0.651, 0.6035, 0.4889], ["O", 0.418, 0.8331, 0.9592], ["O", 0.7449, 0.3159, 0.701], ["O", 0.6871, 0.0795, 0.6947], ["O", 0.788, 0.819, 0.7585], ["Zr", 0.5622, 0.1721, 0.5626], ["Zr", 0.9351, 0.483, 0.5512], ["O", 0.443, 0.4446, 0.8344], ["O", 0.9362, 0.9861, 0.7111], ["O", 0.8145, 0.1088, 0.7792], ["O", 0.524, 0.8698, 0.7162], ["O", 0.1875, 0.1257, 0.5652], ["O", 0.9986, 0.2583, 0.7417], ["O", 0.3353, 0.9109, 0.8858], ["O", 0.9125, 0.6651, 0.5444], ["O", 0.3904, 0.1239, 0.9467], ["O", 0.3143, 0.3652, 0.9611], ["O", 0.1786, 0.7742, 0.8427], ["O", 0.6412, 0.876, 0.9067], ["Hf", 0.7496, 0.8441, 0.5738], ["O", 0.9293, 0.4578, 0.6226], ["Zr", 0.4863, 0.9767, 0.9199], ["Zr", 0.5711, 0.2415, 0.708], ["Zr", 0.9821, 0.1813, 0.8725], ["O", 0.4491, 0.0713, 0.5176], ["O", 0.6218, 0.0809, 0.9661], ["O", 0.1057, 0.9245, 0.5176], ["Zr", 0.6061, 0.6776, 0.6556], ["Hf", 0.5768, 0.969, 0.6515], ["O", 0.5463, 0.3286, 0.9278], ["Hf", 0.8518, 0.1523, 0.7124], ["O", 0.6313, 0.4983, 0.6333], ["O", 0.3132, 0.1052, 0.8078], ["O", 0.87, 0.3922, 0.4842]]}, "structure_after_r2scan": {"lattice_angstrom": [[10.9, 0.0, 0.0], [0.0, 10.9, 0.0], [0.0, 0.0, 29.833]], "sites_fractional": [["Ga", 0.0468, 0.0003, 0.4649], ["Ga", 0.2492, 0.2524, 0.4389], ["Ga", 0.9829, 0.467, 0.4514], ["Ga", 0.2557, 0.761, 0.4571], ["Ga", 0.4659, 0.9884, 0.4629], ["Ga", 0.755, 0.2667, 0.4685], ["Ga", 0.5217, 0.5266, 0.4568], ["Ga", 0.7293, 0.734, 0.4666], ["P", 0.1157, 0.3754, 0.4008], ["P", 0.3843, 0.1211, 0.4075], ["P", 0.1267, 0.8719, 0.4096], ["P", 0.3764, 0.6285, 0.412], ["P", 0.626, 0.3738, 0.4152], ["P", 0.8759, 0.1176, 0.4233], ["P", 0.6147, 0.8726, 0.4185], ["P", 0.8748, 0.6303, 0.4168], ["Ga", 0.9866, 0.2357, 0.3657], ["Ga", 0.2502, 0.9989, 0.364], ["Ga", 0.996, 0.7475, 0.3661], ["Ga", 0.2533, 0.5054, 0.3638], ["Ga", 0.5072, 0.2545, 0.365], ["Ga", 0.7483, 0.9988, 0.3716], ["Ga", 0.5006, 0.7544, 0.3661], ["Ga", 0.7509, 0.5013, 0.368], ["P", 0.125, 0.125, 0.3197], ["P", 0.375, 0.375, 0.3197], ["P", 0.125, 0.625, 0.3197], ["P", 0.375, 0.875, 0.3197], ["P", 0.625, 0.125, 0.3197], ["P", 0.875, 0.375, 0.3197], ["P", 0.625, 0.625, 0.3197], ["P", 0.875, 0.875, 0.3197], ["Ga", 0.0, 0.0, 0.274], ["Ga", 0.25, 0.25, 0.274], ["Ga", 0.0, 0.5, 0.274], ["Ga", 0.25, 0.75, 0.274], ["Ga", 0.5, 0.0, 0.274], ["Ga", 0.75, 0.25, 0.274], ["Ga", 0.5, 0.5, 0.274], ["Ga", 0.75, 0.75, 0.274], ["P", 0.125, 0.375, 0.2284], ["P", 0.375, 0.125, 0.2284], ["P", 0.125, 0.875, 0.2284], ["P", 0.375, 0.625, 0.2284], ["P", 0.625, 0.375, 0.2284], ["P", 0.875, 0.125, 0.2284], ["P", 0.625, 0.875, 0.2284], ["P", 0.875, 0.625, 0.2284], ["Ga", 0.0, 0.25, 0.1827], ["Ga", 0.25, 0.0, 0.1827], ["Ga", 0.0, 0.75, 0.1827], ["Ga", 0.25, 0.5, 0.1827], ["Ga", 0.5, 0.25, 0.1827], ["Ga", 0.75, 0.0, 0.1827], ["Ga", 0.5, 0.75, 0.1827], ["Ga", 0.75, 0.5, 0.1827], ["P", 0.125, 0.125, 0.137], ["P", 0.375, 0.375, 0.137], ["P", 0.125, 0.625, 0.137], ["P", 0.375, 0.875, 0.137], ["P", 0.625, 0.125, 0.137], ["P", 0.875, 0.375, 0.137], ["P", 0.625, 0.625, 0.137], ["P", 0.875, 0.875, 0.137], ["Ga", 0.9969, 0.0024, 0.0909], ["Ga", 0.2497, 0.2541, 0.0904], ["Ga", 0.9946, 0.5068, 0.0878], ["Ga", 0.2521, 0.7459, 0.0921], ["Ga", 0.5058, 0.9953, 0.0916], ["Ga", 0.7466, 0.2555, 0.0888], ["Ga", 0.5073, 0.4908, 0.0917], ["Ga", 0.7553, 0.7452, 0.0886], ["P", 0.1173, 0.3775, 0.0424], ["P", 0.3953, 0.1362, 0.0481], ["P", 0.1214, 0.8694, 0.0469], ["P", 0.3804, 0.6169, 0.0501], ["P", 0.617, 0.3671, 0.0402], ["P", 0.8714, 0.1279, 0.0425], ["P", 0.6226, 0.8632, 0.045], ["P", 0.8782, 0.6318, 0.0353], ["Ga", 0.0134, 0.231, 0.9958], ["Ga", 0.245, 0.0189, 0.0187], ["Ga", 0.9956, 0.7868, 0.9883], ["Ga", 0.268, 0.4864, 0.0022], ["Ga", 0.514, 0.2154, 0.9811], ["Ga", 0.7413, 0.9959, 0.0015], ["Ga", 0.5023, 0.7241, 0.9982], ["Ga", 0.7314, 0.5037, 0.9946], ["O", 0.5472, 0.9263, 0.8015], ["Zr", 0.5782, 0.5169, 0.5612], ["Zr", 0.038, 0.565, 0.6588], ["O", 0.7419, 0.4252, 0.5656], ["Zr", 0.2583, 0.5178, 0.5312], ["Hf", 0.7171, 0.3182, 0.899], ["O", 0.2182, 0.5175, 0.6611], ["O", 0.9858, 0.2792, 0.563], ["O", 0.3693, 0.5669, 0.5918], ["Hf", 0.4353, 0.2442, 0.8265], ["Zr", 0.4086, 0.4661, 0.9092], ["O", 0.9165, 0.7067, 0.6801], ["O", 0.6489, 0.6737, 0.8279], ["O", 0.1028, 0.5718, 0.5781], ["O", 0.0894, 0.2804, 0.8251], ["O", 0.8281, 0.7221, 0.9], ["O", 0.7929, 0.4996, 0.7825], ["O", 0.4601, 0.81, 0.6398], ["O", 0.8721, 0.327, 0.8514], ["Zr", 0.2665, 0.723, 0.9101], ["Hf", 0.6059, 0.77, 0.7705], ["O", 0.6562, 0.4871, 0.8786], ["Zr", 0.9744, 0.8732, 0.6589], ["Hf", 0.2838, 0.9732, 0.546], ["O", 0.5049, 0.6064, 0.7691], ["O", 0.7925, 0.1296, 0.8882], ["O", 0.9193, 0.8767, 0.5947], ["O", 0.1063, 0.0182, 0.6434], ["O", 0.1418, 0.1431, 0.4733], ["O", 0.7089, 0.8355, 0.6489], ["Zr", 0.9081, 0.9327, 0.79], ["O", 0.4337, 0.5971, 0.6799], ["O", 0.9835, 0.5119, 0.7206], ["O", 0.4788, 0.3447, 0.5791], ["Hf", 0.6586, 0.0747, 0.825], ["O", 0.8932, 0.1943, 0.6486], ["Zr", 0.3996, 0.4861, 0.7344], ["O", 0.2257, 0.7476, 0.7057], ["O", 0.0038, 0.7648, 0.7696], ["O", 0.6197, 0.621, 0.9673], ["Zr", 0.0677, 0.7539, 0.5599], ["O", 0.7558, 0.8471, 0.5102], ["O", 0.2476, 0.0714, 0.7228], ["O", 0.395, 0.0545, 0.6038], ["Hf", 0.6135, 0.489, 0.81], ["O", 0.098, 0.7442, 0.6322], ["O", 0.511, 0.0966, 0.8667], ["Hf", 0.8639, 0.647, 0.7422], ["O", 0.7894, 0.3943, 0.9524], ["O", 0.4517, 0.0781, 0.6892], ["O", 0.0751, 0.4505, 0.506], ["O", 0.1861, 0.6779, 0.5053], ["O", 0.1982, 0.2513, 0.6482], ["O", 0.5271, 0.1446, 0.7715], ["O", 0.6651, 0.2077, 0.516], ["Zr", 0.1985, 0.9533, 0.8425], ["Zr", 0.3002, 0.7101, 0.6448], ["O", 0.113, 0.7618, 0.9449], ["O", 0.2271, 0.3665, 0.5732], ["Zr", 0.4155, 0.9892, 0.7553], ["O", 0.6286, 0.2166, 0.6279], ["O", 0.3073, 0.3014, 0.8762], ["O", 0.0766, 0.0294, 0.7913], ["Hf", 0.2334, 0.2087, 0.9311], ["O", 0.1492, 0.124, 0.9867], ["Hf", 0.0489, 0.1854, 0.6163], ["O", 0.4569, 0.6483, 0.894], ["O", 0.5424, 0.3799, 0.7555], ["O", 0.6901, 0.6469, 0.7155], ["Hf", 0.1397, 0.2656, 0.5247], ["O", 0.3444, 0.8826, 0.4863], ["O", 0.6374, 0.9896, 0.587], ["O", 0.2986, 0.3203, 0.7763], ["O", 0.1566, 0.0996, 0.8847], ["Hf", 0.1841, 0.7256, 0.7733], ["O", 0.9795, 0.9636, 0.8614], ["Zr", 0.8323, 0.8966, 0.8999], ["O", 0.3216, 0.5888, 0.9569], ["Hf", 0.3389, 0.4036, 0.6251], ["Hf", 0.941, 0.3884, 0.7919], ["O", 0.6356, 0.6846, 0.5847], ["Zr", 0.2153, 0.4402, 0.8274], ["Zr", 0.1623, 0.1792, 0.7683], ["O", 0.29, 0.8725, 0.7825], ["O", 0.0283, 0.2535, 0.9324], ["Zr", 0.2815, 0.0892, 0.6568], ["O", 0.2427, 0.5406, 0.8809], ["O", 0.2809, 0.3458, 0.4897], ["O", 0.0535, 0.5156, 0.8096], ["O", 0.2653, 0.5603, 0.7744], ["O", 0.6265, 0.2797, 0.8338], ["O", 0.2576, 0.827, 0.5824], ["O", 0.4189, 0.3354, 0.6824], ["Zr", 0.6455, 0.6744, 0.8968], ["O", 0.8719, 0.9093, 0.969], ["O", 0.765, 0.9264, 0.8356], ["Zr", 0.7504, 0.3533, 0.6344], ["O", 0.4399, 0.5182, 0.5116], ["O", 0.6448, 0.6016, 0.4913], ["O", 0.4138, 0.8306, 0.9624], ["O", 0.7378, 0.309, 0.7029], ["O", 0.6817, 0.073, 0.6973], ["O", 0.7824, 0.8123, 0.7617], ["Zr", 0.5526, 0.1663, 0.5643], ["Zr", 0.9264, 0.4788, 0.5528], ["O", 0.4395, 0.438, 0.8365], ["O", 0.9298, 0.9797, 0.713], ["O", 0.8093, 0.1026, 0.781], ["O", 0.5198, 0.8623, 0.7192], ["O", 0.1735, 0.1204, 0.5659], ["O", 0.9929, 0.2516, 0.7443], ["O", 0.3295, 0.903, 0.8879], ["O", 0.9043, 0.6618, 0.5465], ["O", 0.3809, 0.1132, 0.9488], ["O", 0.313, 0.359, 0.9627], ["O", 0.175, 0.7659, 0.8443], ["O", 0.6376, 0.8692, 0.9094], ["Hf", 0.742, 0.8377, 0.5746], ["O", 0.9209, 0.4543, 0.6248], ["Zr", 0.4814, 0.9695, 0.9215], ["Zr", 0.5642, 0.2348, 0.7091], ["Zr", 0.9788, 0.1743, 0.8734], ["O", 0.4413, 0.068, 0.5185], ["O", 0.6156, 0.0749, 0.9682], ["O", 0.0997, 0.9181, 0.5182], ["Zr", 0.5999, 0.6727, 0.6581], ["Hf", 0.5754, 0.9645, 0.6532], ["O", 0.5425, 0.3195, 0.9306], ["Hf", 0.8467, 0.1464, 0.7141], ["O", 0.6272, 0.4932, 0.6364], ["O", 0.3091, 0.0976, 0.8095], ["O", 0.8633, 0.3903, 0.4863]]}, "definitions": "The barrier for holes is the channel's valence edge less the insulator's, and that for electrons is the insulator's conduction edge less the channel's. By our own rule, the glass's valence edge passes over one filled level for every 20 anions, which in oxides usually puts it 0.2 to 0.7 eV under the highest, and with nitrogen can put it further. Its conduction edge passes over up to as many empty levels that are spread over fewer than ten atoms.", "run_times": ["r²SCAN and HSE06 on the channel's crystal in our DFT code (8 atoms): 15 s on 16 vCPUs (AMD EPYC).", "melt, quench and vibrations of the glass with PET-MAD, 6 runs (99 atoms): 1,718 to 1,877 s each on 4 vCPUs (AMD EPYC).", "r²SCAN relaxation of the glass in our DFT code, 6 runs (99 atoms): 141 to 843 s each on 16 vCPUs (AMD EPYC, Intel Xeon).", "levels of the glass in our DFT code, once with HSE06 and twice with dielectric-dependent PBE0, 6 runs (99 atoms): 269 to 452 s each on 16 vCPUs (AMD EPYC).", "melt and quench of the insulator on the channel with PET-MAD, 10 runs (220 atoms): 642 to 1,605 s each on 16 vCPUs (AMD EPYC, Intel Xeon).", "r²SCAN relaxation of the stack in our DFT code, 10 runs (220 atoms): 181 to 743 s each on 16 vCPUs (AMD EPYC, Intel Xeon)."]}